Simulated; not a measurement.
{"formula": "GePN3", "space_group": "P2_1", "property": "large polarons", "method": {"name": "r²SCAN, by Fröhlich's model and Feynman's solution of it, from the band masses, the Born charges and the vibrations at Γ", "program": "dft", "known_error": "In our tests on six simple semiconductors and halides, the electrons' coupling lay within 20% of the value that follows from measurements in five (listed by Devreese, arXiv:cond-mat/0004497) and was half of it in CuCl (whose measured phonon we took from memory), and holes, edges of d or f bands and compounds of Pb, Bi or Po weren't tested."}, "notes": ["Masses are in electron masses, at the polar phonons' energy from each band edge, and α is the Fröhlich coupling. The model leaves out short-range forces, which can trap a carrier whatever its α.", "Here k is in the reciprocal vectors of the cell that is given.", "The remaining notes are on the crystal's structure and ground state.", "The gap in r²SCAN is typically 20 to 30% too narrow, by our tests."], "structure": {"cell": {"a": 5.356, "b": 4.762, "c": 5.384, "beta": 119.51}, "sites": [["Ge", "2a", 0.1813, 0, 0.1927], ["P", "2a", 0.4927, 0.511, 0.1578], ["N", "2a", 0.1746, 0.633, 0.0823], ["N", "2a", 0.2664, 0.0923, 0.5392], ["N", "2a", 0.4295, 0.1683, 0.0763]], "relaxed_in": "r²SCAN", "starting_structure": "a calculated one, made by putting other elements into a structure from the Materials Project or the Crystallography Open Database and relaxing it with the learned potential PET-OMat"}, "values": {"electron_frohlich_coupling": 1.02, "electron_polaron_binding_meV": 96, "electron_polaron_mass_m_e": 0.66, "hole_frohlich_coupling": 2.52, "hole_polaron_binding_meV": 241, "hole_polaron_mass_m_e": 5.2, "mean_longitudinal_polar_phonon_meV": 93}, "ground_state": {"method": "r²SCAN", "program": "dft", "energy_above_hull_meV_per_atom": 24, "magnetic_order": "none"}, "notes_on_the_results": {"notes": ["ε∞ is 4.36 and ε₀ is 8.58, and 1/ε∞ − 1/ε₀, as a mean over directions, is 0.113. The longitudinal polar modes that screen most lie between 42 and 161 meV. One mean stands for them only roughly.", "Electrons, at Γ: the conductivity mass is 0.55, and α uses ⟨√m⟩² = 0.52. Summed over the polar modes, α is 1.02, and with a mean phonon of 93 meV the length √(ħ/2mω) is 8.9 Å. The polaron is bound by 96.0 meV, and its mass is 0.66. Another valley at a point near k = (0.08, 0.45, −0.15), 0.10 eV further from the gap, is left out.", "Holes, at a point near k = (0, 0.38, 0): the conductivity mass is 2.9, and α uses ⟨√m⟩² = 3.1. Summed over the polar modes, α is 2.52, and with a mean phonon of 92 meV the length √(ħ/2mω) is 3.6 Å. The polaron is bound by 241 meV, and its mass is 5.2. With the band's anisotropy, the coupling adds to the polaron's mass, to first order, as α = 2.86 would in a round band. By direction and band, the masses run from about 1.6 to 8.6 or more, so one mass stands for them only roughly. So heavy a carrier, with so short a length, may really be a small polaron, which this model doesn't describe.", "Each band within 0.12 eV of an edge is calculated out to 0.4 Å⁻¹ from it, and interpolated smoothly between the calculated directions. The conductivity mass is from the carriers' mean squared speed in those bands, by Boltzmann's weights. Their kT is set to two fifths of the phonons' energy, so that a parabolic band's current would be carried at that energy.", "For the coupling and the range of masses, a band is taken as a parabola in each direction, which understates α and the polaron's mass where it flattens further out. Where it doesn't reach the phonons' energy, the parabola is fitted where it comes nearest to that, and is rough. In the coupling, a split-off band counts by its Boltzmann factor at 300 K, or is left out if it's over 0.04 eV away and flat in some direction. A polaron's mass is the conductivity mass times the factor that Feynman's whole solution gives for the ellipsoid that best fits its band."]}, "run_times": {"this_property": ["r²SCAN DFPT Γ-point phonons, permittivity and Born charges with their ground state (10 atoms, 96 k-points, further k-points of its own for the field's response): 18 s on 16 vCPUs (AMD EPYC).", "r²SCAN single point with band energies, 5 runs (10 atoms, 96 k-points): from 8 s (bands at 1 k-point) to 31 s (bands at 105 k-points) on 4 vCPUs (Intel Xeon), summing to 79 s.", "r²SCAN single point with band energies (10 atoms, 96 k-points, bands at 197 k-points): 6 s on 16 vCPUs (AMD EPYC).", "Together these used 12 vCPU-minutes."]}}